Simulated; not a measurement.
{"formula": "CsBaCo2Br8", "space_group": "P-1", "property": "effective masses", "method": {"name": "r²SCAN+U+rVV10 without spin–orbit coupling or phonons, as the bare bands' conductivity masses, averaged over each edge's carriers at 300 K", "program": "The DFT code and BoltzTraP2 26.3.1"}, "notes": ["A carrier's mass is the harmonic mean over directions.", "The distance to the next band is the least at one k-point, among the states within 0.1 eV of the edge.", "The moments are held in their order, which a real crystal may have lost at 300 K. Another order, even of nearly the same energy, can halve or double a heavy mass.", "Values are capped at 50 mₑ. A heavier mass is only rough, and the interpolation's noise can make it far too light.", "These masses can depend strongly on the U, and with the same U two codes differed by a quarter in one of our tests. Real carriers in such a crystal may hop as small polarons, which are left out.", "The remaining notes are on the crystal's structure and ground state.", "In our tests on five chlorides and bromides, the gap in r²SCAN with a U was up to 1.5 eV too narrow.", "r²SCAN+U+rVV10 can choose the wrong magnetic order, or give one to a crystal that really has none.", "With a U, an order of the d orbitals can distort a crystal far more than it really does."], "caution": "Some of these results are doubtful; see the notes after them.", "structure": {"cell": {"a": 6.884, "b": 7.117, "c": 10.548, "alpha": 71.94, "beta": 89.78, "gamma": 61.23}, "sites": [["Cs", "1a", 0, 0, 0], ["Ba", "1f", 0.5, 0, 0.5], ["Co", "2i", 0.2798, 0.5002, 0.7603], ["Br", "2i", 0.0514, 0.1296, 0.3109], ["Br", "2i", 0.2248, 0.2191, 0.7127], ["Br", "2i", 0.3706, 0.3795, 0.0048], ["Br", "2i", 0.3963, 0.5063, 0.3251]], "relaxed_in": "r²SCAN+U+rVV10 (U = 2.3 eV on Co)", "starting_structure": "a calculated one from the Alexandria database"}, "values": {"electron_mass_mₑ": "over 50", "electron_masses_by_direction_mₑ": {"along a": 20, "at 3° from c": "over 50", "at 3° from the normal to the ac plane": "over 50"}, "electron_density_of_states_mass_mₑ": 11, "effective_density_of_conduction_states_at_300_K_per_cm3": 9.1e+20, "distance_to_the_next_conduction_band_of_its_spin_eV": 2.51, "hole_mass_mₑ": 6.3, "hole_masses_by_direction_mₑ": {"at 5° from [101]": 3.6, "at 27° from [11−1]": 5.8, "at 3° from the normal to the ac plane": 34}, "hole_density_of_states_mass_mₑ": 6.6, "effective_density_of_valence_states_at_300_K_per_cm3": 4.3e+20, "distance_to_the_next_valence_band_of_its_spin_eV": 0.0}, "ground_state": {"method": "r²SCAN+U+rVV10", "program": "dft", "energy_above_hull_meV_per_atom": 112, "magnetic_order": "antiferromagnetic"}, "notes_on_the_results": {"notes": ["Electrons: 20.5 mₑ along a, 190 at 3° from c and 1600 at 3° from the normal to the ac plane, with a harmonic mean of 55. Their density-of-states mass, with all bands and valleys, is 11.0 mₑ. At the edge's own wavevector, the next band of its spin lies 2.51 eV higher. Among the states within 0.1 eV of the edge, that vertical distance is no smaller.", "The gap of these bands, 0.48 eV, is well under HSE06's, 1.15, but HSE06 can overstate the gaps of such compounds, so either may be the nearer.", "The real crystal may be a metal, without these band edges.", "The magnetic cell is twice as large as the crystal's primitive cell. That folds the bands, so the next band can be the same one, brought from another wavevector.", "The remaining notes are on the crystal's structure and ground state.", "The crystal's relaxation began in space group R-3 with 12 atoms in the primitive cell, and didn't keep that symmetry."], "on_the_method": {"known_error": "We have no test on magnets or on bands as narrow as its electrons' and holes', whose masses depend strongly on the functional and the U, and whose real carriers often hop as small polarons."}}, "run_times": {"this_property": ["r²SCAN+U+rVV10 single point with band energies, 5 runs (24 atoms, 54 k-points, spin-polarised): from 84 s (bands at 31 k-points) to 3.8 min (bands at 240 k-points) on 16 vCPUs (Intel Xeon), summing to 16 min.", "BoltzTraP2, band interpolation and Boltzmann transport (24 atoms, 22 bands, 516 irreducible k-points): 6 s on 4 vCPUs (AMD EPYC).", "Together these used 4.3 vCPU-hours."]}}